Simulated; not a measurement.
{"formula": "GeSb2Te4", "space_group": "R-3m", "property": "effective masses", "method": {"name": "r²SCAN+rVV10 without spin–orbit coupling or phonons, as the bare bands' conductivity masses, averaged over each edge's carriers at 300 K", "program": "The DFT code and BoltzTraP2 26.3.1", "known_error": "In our tests on two lead chalcogenides, of whose gaps spin–orbit coupling takes much, masses without it were about four times the measured ones or more."}, "notes": ["A carrier's mass is the harmonic mean over directions.", "The distance to the next band is the least at one k-point, among the states within 0.1 eV of the edge.", "Coordinates of k are in the reciprocal axes of the conventional cell.", "The remaining notes are on the crystal's structure and ground state.", "Without spin–orbit coupling, a narrow gap in r²SCAN+rVV10 of a compound of Sb, Te, Hg or Tl can be too wide as well as too narrow.", "With spin–orbit coupling a gap in r²SCAN+rVV10 is usually too narrow, so it needn't be nearer the real one than the gap without."], "caution": "Some of these results are doubtful; see the notes after them.", "structure": {"cell": {"a": 4.26, "c": 41.376}, "sites": [["Ge", "3a", 0, 0, 0], ["Sb", "6c", 0, 0, 0.4224], ["Te", "6c", 0, 0, 0.1302], ["Te", "6c", 0, 0, 0.2928]], "relaxed_in": "r²SCAN+rVV10", "starting_structure": "a calculated one from the Alexandria database"}, "values": {"electron_mass_mₑ": 0.15, "electron_masses_by_direction_mₑ": {"in the ab plane": 0.11, "along c": 0.42}, "electron_density_of_states_mass_mₑ": 0.97, "effective_density_of_conduction_states_at_300_K_per_cm3": 2.4e+19, "conduction_bottom_at": "near k = (0, 0.06, 0.33)", "distance_to_the_next_conduction_band_eV": 0.0, "hole_mass_mₑ": 0.1, "hole_masses_by_direction_mₑ": {"in the ab plane": 0.072, "along c": 0.64}, "hole_density_of_states_mass_mₑ": 0.12, "effective_density_of_valence_states_at_300_K_per_cm3": 1.1e+18, "valence_top_at": "zone-boundary point k = (0, 0, 1.5)", "distance_to_the_next_valence_band_eV": 0.7}, "ground_state": {"method": "r²SCAN+rVV10", "program": "dft", "energy_above_hull_meV_per_atom": 8, "magnetic_order": "none"}, "notes_on_the_results": {"notes": ["Spin–orbit coupling, which is left out, takes much of HSE06's gap, so the real masses may be far from these, and even several times lighter.", "Spin–orbit coupling may invert these bands, which would make these masses false."]}, "run_times": {"this_property": ["r²SCAN+rVV10 single point with band energies (7 atoms, 121 k-points, bands at 30 k-points): 13 s on 4 vCPUs (Intel Xeon).", "r²SCAN+rVV10 single point with band energies, 5 runs (7 atoms, 121 k-points): from 9 s (bands at 248 k-points) to 19 s (bands at 320 k-points) on 16 vCPUs, summing to 71 s.", "BoltzTraP2, band interpolation and Boltzmann transport (7 atoms, 4 bands, 698 irreducible k-points): 15 s on 4 vCPUs (Intel Xeon).", "Together these used 21 vCPU-minutes."]}}